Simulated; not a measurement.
{"formula": "Fe6Si2B", "space_group": "P-62m", "property": "relaxed structure and formation energy", "method": {"name": "r²SCAN", "program": "dft", "known_error": "On magnetic metals in our tests, it missed measured formation enthalpies by 0.08 eV per atom and volumes by 2% on average. Its competing phases and elements may have used one too. Put on one zero, their energies agreed within 0.13 meV per atom in nine of ten, but about one magnetic run in fifty ended in another state."}, "notes": ["A learned potential took the relaxation's first steps, and DFT finished it. No distortion of lower symmetry was looked for, except any that an order of spins or orbitals brings, so the crystal may be unstable against one.", "The hull is built from a list of measured and predicted phases of these elements, in the same method. Most of those were relaxed by a learned potential and then loosely by DFT, which in a few left the potential's cell as it was.", "In our tests the cohesive energies of 22 transition metals missed by 0.4 eV per atom on average, and a compound carries its elements' errors in proportion.", "The states at the Fermi level are averaged over about 0.1 eV.", "A label such as Fe1 counts that element's sites, in the structure's order.", "Our list of phases has no other structure of this formula, so none was compared.", "r²SCAN puts the magnetic metals Cr, Fe and Co too low in energy beside many of their compounds, so one that has been made can seem unstable, most of all where that element is among its competing phases. In our tests, the formation energies of CoSb, Co₂P, Zr₂Co, HfCo₂, FeGe, FeSi and Cr₃Si lay about 0.1 to 0.2 eV per atom above measured ones, but those of Pt's alloys with Cr or Fe (CrPt₃, FePt, FePt₃ and Fe₃Pt) lay about as far below.", "r²SCAN can give a metal moments that are too large, or that the real one lacks, and can choose the wrong order."], "values": {"formation_energy_eV_per_atom": -0.267, "energy_above_hull_meV_per_atom": 0, "cohesive_energy_eV_per_atom": 5.1, "band_gap_eV": 0.0, "states_at_fermi_level_per_eV_per_atom": 0.36, "unenhanced_sommerfeld_coefficient_mJ_per_K2_per_mol_of_atoms": 0.86, "density_g_per_cm3": 6.94, "volume_Å3_per_atom": 10.69, "magnetic_order": "ferromagnetic", "kind_of_order_is_decided_in_this_method": true, "net_moment_μB_per_formula_unit": 13.29, "dimensions_of_bonding": 3, "is_polar": false, "nearest_neighbours_Å": {"Fe–B": 2.09, "Fe–Si": 2.38}, "neighbours": {"Fe1": "2 B at 2.09 Å (89° apart), 2 Si at 2.38 Å and 10 Fe at 2.54 to 2.93 Å", "Fe2": "1 B at 2.37 Å, 4 Si at 2.41 Å and 8 Fe (4 at 2.54, 2 at 2.72 and 2 at 2.93 Å)", "Si": "9 Fe (3 at 2.38 and 6 at 2.41 Å)", "B": "9 Fe (6 at 2.09 and 3 at 2.37 Å) [BFe₉ tricapped trigonal prism]"}, "shortest_distances_of_other_pairs_Å": {"Si–Si": 2.93}, "lowest_mixture_of_other_formulas": [{"formula": "Fe3Si", "space_group": "Pm-3n", "share_of_atoms": 0.444, "formation_energy_eV_per_atom": -0.217, "structure_is_from": "our own calculations"}, {"formula": "Fe5SiB2", "space_group": "I4/mcm", "share_of_atoms": 0.444, "formation_energy_eV_per_atom": -0.266, "structure_is_from": "the Materials Project"}, {"formula": "FeSi", "space_group": "P2_13", "share_of_atoms": 0.111, "formation_energy_eV_per_atom": -0.276, "structure_is_from": "the Materials Project"}], "energy_above_that_mixture_meV_per_atom": -21}, "structure": {"cell": {"a": 6.155, "c": 2.933}, "sites": [["Fe", "3f", 0.2423, 0, 0], ["Fe", "3g", 0.6153, 0, 0.5], ["Si", "2c", "1/3", "2/3", 0], ["B", "1b", 0, 0, 0.5]], "relaxed_in": "r²SCAN", "before_relaxation": {"source": "a calculated one, made by putting other elements into a structure from the Materials Project or the Crystallography Open Database and relaxing it with the learned potential PET-OMat", "space_group": "P-62m", "cell": {"a": 6.168, "c": 2.922}, "sites": [["Fe", "3f", 0.2433, 0, 0], ["Fe", "3g", 0.617, 0, 0.5], ["Si", "2c", "1/3", "2/3", 0], ["B", "1b", 0, 0, 0.5]]}}, "notes_on_the_results": {"notes": ["The formation energy is relative to ferromagnetic bcc Fe, diamond Si and α-rhombohedral B.", "The Fe₃Si in the mixture lies 15 meV per atom below a measured form, which is in space group Fm-3m (COD 9015475).", "The relaxed crystal is itself among the listed phases, one built by analogy with a form of Ni₆Si₂B."]}, "run_times": {"relaxation_and_ground_state": ["The learned potential PET-OMat, first guess at the structure, which DFT may not use (9 atoms): 8 s on 4 vCPUs (Intel Xeon).", "r²SCAN single point, 14 runs: from 5 s (9 atoms, 432 k-points, light settings) to 89 s (18 atoms, 468 k-points, spin-polarised) on 4 vCPUs, summing to 6.0 min.", "r²SCAN single point, 4 runs (18 atoms, spin-polarised, light settings): from 9 s to 39 s (both of those: 6×6×6 k-mesh) on 16 vCPUs, summing to 97 s.", "r²SCAN relaxation, 2 runs (9 atoms, spin-polarised): 20 s (468 k-points, 5 steps) and 32 s (1,088 k-points, 4 steps) on 4 vCPUs (Intel Xeon 6975P-C).", "r²SCAN relaxation (18 atoms, 198 k-points, spin-polarised, 7 steps): 5 s on one H100 GPU.", "r²SCAN relaxation (18 atoms, 200 k-points, spin-polarised, 7 steps): 80 s on 16 vCPUs (AMD EPYC).", "r²SCAN single point with band energies (9 atoms, 1,088 k-points, bands at 212 k-points, spin-polarised): 79 s on 4 vCPUs (Intel Xeon Platinum 8488C).", "Together these used 81 vCPU-minutes and 5 s of an H100."]}}